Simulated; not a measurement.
{"formula": "Cs2Zn(N3)4", "space_group": "Pca2_1", "property": "surface energy and band edges", "of": {"face": "(1 0 0)", "termination": "Cs, with 3 N at 0.89 Å beneath it as cut"}, "method": {"name": "r²SCAN on a slab, with HSE06 for the band edges that are marked so", "program": "dft", "known_error": "In our tests on ten faces, ionisation energies were on average 0.4 eV off in HSE06 and 0.8 in r²SCAN, and up to 1.1 and 1.7 too low (MgO), and seven faces' affinities 0.3 and 0.4 eV off on average, and up to 0.9 and 1.2; the surface energy is untested."}, "notes": ["The cut breaks 15.7 Cs–N (3.20 to 3.26 Å) bonds per nm², for the two new faces together.", "The slab is bare and stoichiometric. A learned potential (PET-OMat) chose its cut and starting positions, from which r²SCAN relaxed it, with its middle held. A reconstruction may have been missed.", "The remaining notes are on the crystal's structure and ground state.", "r²SCAN makes azides too stable beside N₂. So an azide can seem stable though the real one would release energy by giving off N₂.", "The gap in r²SCAN is typically 20 to 30% too narrow, by our tests."], "values": {"surface_energy_J_per_m2": 0.19, "ionisation_energy_eV": 4.64, "electron_affinity_eV": 0.29, "ionisation_energy_hse06_eV": 5.19, "electron_affinity_hse06_eV": -0.12, "tensile_surface_stress_averaged_over_directions_N_per_m": 0.1, "outer_atoms_move_out_from_slab_middle_A": {"Cs": -0.24}}, "structure": {"cell": {"a": 21.666, "b": 6.842, "c": 7.443}, "sites": [["Cs", "4a", 0.0154, 0.1769, 0], ["Cs", "4a", 0.1953, 0.181, 0.2552], ["Zn", "4a", 0.1309, 0.571, 0.7665], ["N", "4a", 0.0561, 0.2309, 0.413], ["N", "4a", 0.0572, 0.3384, 0.5331], ["N", "4a", 0.056, 0.4481, 0.6571], ["N", "4a", 0.0945, 0.8062, 0.2008], ["N", "4a", 0.1089, 0.6724, 0.1157], ["N", "4a", 0.1073, 0.8576, 0.7381], ["N", "4a", 0.1239, 0.5321, 0.0308], ["N", "4a", 0.1354, 0.0009, 0.775], ["N", "4a", 0.1599, 0.1468, 0.8109], ["N", "4a", 0.2059, 0.5347, 0.6188], ["N", "4a", 0.2286, 0.6801, 0.5581], ["N", "4a", 0.2482, 0.8165, -0.0028]], "relaxed_in": "r²SCAN", "starting_structure": "a measured one from the Crystallography Open Database", "slab": {"atoms": 120, "thickness_A": 43.3, "surface_cell": {"a": 6.84, "b": 7.44, "gamma": 90.0}}}, "ground_state": {"method": "r²SCAN", "program": "dft", "energy_above_hull_meV_per_atom": 166, "magnetic_order": "none"}, "notes_on_the_results": {"notes": ["Another cut of this face gives 0.13 J/m²."]}, "run_times": {"this_property": ["The learned potential PET-OMat, first guess at the structure, which DFT may not use (60 atoms): 15 s on 4 vCPUs (AMD EPYC).", "The learned potential PET-OMat, screening and relaxations of candidate slabs, 5 runs: from 8 s (at most 128 atoms) to 24 min (at most 128 atoms, 8 faces) on 16 vCPUs (AMD EPYC), summing to 66 min.", "r²SCAN relaxation in a fixed cell, 9 runs (cell with vacuum): from 52 s (60 atoms, 9 k-points, 7 steps) to 13 min (180 atoms, 3 k-points, 29 steps) on 16 vCPUs (Intel Xeon), summing to 32 min.", "r²SCAN single point, 15 runs: from 16 s (60 atoms, 12 k-points) to 1.9 min (120 atoms, 9 k-points, cell with vacuum) on 16 vCPUs (Intel Xeon), summing to 13 min.", "r²SCAN single point with band energies, 5 runs: from 19 s (60 atoms, 9 k-points, bands at 1 k-point) to 4.6 min (180 atoms, 3 k-points, bands at 10 k-points, cell with vacuum) on 16 vCPUs (Intel Xeon), summing to 17 min.", "HSE06 single point with band energies (60 atoms, 9 k-points, bands at 2 k-points): 2.4 min on 32 vCPUs (Intel Xeon).", "HSE06 single point, 3 runs (cell with vacuum): from 1.7 min (60 atoms, 4 k-points) to 4.0 min (120 atoms, 2 k-points) on 16 vCPUs (Intel Xeon), summing to 7.4 min.", "Together these used 37 vCPU-hours.", "These runs were for 5 cuts of its faces together."]}}